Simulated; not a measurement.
{"formula": "ZrNiBi", "space_group": "F-43m", "property": "surface energy and work function", "of": {"face": "(1 1 0)", "termination": "ZrNiBi, with ZrNiBi at 2.21 Å beneath it as cut"}, "method": {"name": "r²SCAN on a slab", "program": "dft", "known_error": "In our r²SCAN tests, work functions were 0.2 eV too low on average and up to 0.7 (37 faces of 16 crystals), and five elements' mean surface energies within 21% of measurement; compounds' are untested."}, "notes": ["The slab has no spin, so any moment that Ni would take up at the face is left out.", "The surface stress is rough: in our test on one face of a metal, it went from 0.8 to 1.9 N/m with the mesh and the thickness.", "The cut breaks 14.5 Zr–Bi (3.12 Å), 7.3 Ni–Bi (2.70 Å) and 7.3 Zr–Ni (2.70 Å) bonds per nm², for the two new faces together.", "The slab is bare and stoichiometric. A learned potential (PET-OMat) chose its cut and starting positions, from which r²SCAN relaxed it. A reconstruction may have been missed, and no other thickness was tried.", "The values leave out spin–orbit coupling.", "The remaining notes are on the crystal's structure and ground state.", "A real form can lie above another if it is made at high pressure or temperature. DFT can also misrank two forms, as r²SCAN puts rutile above anatase, and hcp Co above bcc."], "values": {"surface_energy_J_per_m2": 0.87, "work_function_eV": 4.06, "tensile_surface_stress_averaged_over_directions_N_per_m": 2.9, "outer_atoms_move_out_from_slab_middle_A": {"Zr": -0.12, "Ni": -0.17, "Bi": 0.25}}, "structure": {"cell": {"a": 6.24}, "sites": [["Zr", "4a", 0, 0, 0], ["Ni", "4c", 0.25, 0.25, 0.25], ["Bi", "4b", 0.5, 0.5, 0.5]], "relaxed_in": "r²SCAN", "starting_structure": "a calculated one from the Materials Project", "slab": {"atoms": 21, "thickness_A": 15.4, "surface_cell": {"a": 4.41, "b": 6.24, "gamma": 90.0}}}, "ground_state": {"method": "r²SCAN", "program": "dft", "energy_above_hull_meV_per_atom": 88, "magnetic_order": "none"}, "notes_on_the_results": {"notes": ["The remaining notes are on the crystal's structure and ground state.", "Another structure of this formula, one from Alexandria in space group Pmma, lies 43 meV per atom below the crystal."]}, "run_times": {"this_property": ["The learned potential PET-OMat, first guess at the structure, which DFT may not use (3 atoms): 9 s on 4 vCPUs (AMD EPYC).", "The learned potential PET-OMat, screening and relaxations of candidate slabs, 3 runs (at most 112 atoms): from 26 s (1 face) to 2.2 min (7 faces) on 16 vCPUs (AMD EPYC), summing to 3.2 min.", "r²SCAN relaxation in a fixed cell, 4 runs (cell with vacuum): from 14 s (12 atoms, 81 k-points, 4 steps) to 74 s (30 atoms, 36 k-points, 5 steps) on 16 vCPUs (AMD EPYC), summing to 3.0 min.", "r²SCAN single point, 3 runs (cell with vacuum): from 47 s to 51 s (both of those: 30 atoms, 81 k-points) on 16 vCPUs (AMD EPYC), summing to 2.4 min.", "r²SCAN single point, 4 runs: from 26 s (12 atoms, 169 k-points, cell with vacuum) to 1.7 min (3 atoms, 3,510 k-points) on 4 vCPUs (AMD EPYC), summing to 3.6 min.", "Together these used 2.6 vCPU-hours.", "These runs were for 4 cuts of its faces together."]}}